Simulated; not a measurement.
{"series": "Splitting the dimer of Al(OMe)Z2, in the gas", "what_changes": "the ligand Z", "about": "These values are gathered from the members' own records, and the series may have further members that aren't given here. A pair of members is compared in the methods that have both. The methods disagree on it if two put it in opposite orders, each by more than any stated margin, and it's otherwise too close to tell if one is within that margin. Signs are counted likewise. A percentage is null where the mean size is within the margin. Agreement between methods doesn't show that they're right.", "quantities": [{"quantity": "the reaction's enthalpy at 298 K, in kJ/mol", "methods_and_checks": ["Single points, in Gaussian bases, on PBE0-D3(BJ) structures, with shared vibrational and spin–orbit terms. CCSD(T) is in a triple-zeta basis, with MP2's correction to quadruple zeta. A member may never have been made. The check that follows covers only the members that are marked as within it. On 20 measured enthalpies of splitting dimers (halides of Li, Na, K, Al, Ga, In, Sn and Fe, and Al2Me6), ωB97M-V is off by a mean of 5 kJ/mol (3.1%), and passes the marks that were set beforehand."], "members": [{"member": "AlH2(OMe) (Z = H)", "note": "The dimer is bridged by 2 OMe.", "ωB97M-V": 243.3, "PBE0-D3(BJ)": 243.5, "r²SCAN-D4": 247.4, "ωB97M(2)": 242.2, "CCSD(T)": 248.6}, {"member": "AlMe2(OMe) (Z = Me)", "note": "The dimer is bridged by 2 OMe.", "ωB97M-V": 242.4, "PBE0-D3(BJ)": 241.3, "r²SCAN-D4": 244.8, "ωB97M(2)": 240.4, "CCSD(T)": 247.4}, {"member": "AlCl2(OMe) (Z = Cl)", "note": "The dimer is bridged by 2 OMe.", "ωB97M-V": 288.1, "PBE0-D3(BJ)": 287.6, "r²SCAN-D4": 287.7, "ωB97M(2)": 287.3, "CCSD(T)": 291.5}], "agreement": {"margin": 4.0, "all methods": {"on_each_member's_sign": {"agree": 3, "disagree": 0}, "on_each_pair's_order": {"agree": 2, "disagree": 0, "too_close_to_tell": 1}}, "PBE0-D3(BJ) against ωB97M-V": {"on_each_member's_sign": {"agree": 3, "disagree": 0}, "on_each_pair's_order": {"agree": 2, "disagree": 0, "too_close_to_tell": 1}, "mean_difference": -0.467, "mean_absolute_difference_as_percent_of_the_mean_size": 0.2, "mean_absolute_difference_in_changes_between_members_as_percent_of_their_mean_size": 2.8}, "r²SCAN-D4 against ωB97M-V": {"on_each_member's_sign": {"agree": 3, "disagree": 0}, "on_each_pair's_order": {"agree": 2, "disagree": 0, "too_close_to_tell": 1}, "mean_difference": 2.03, "mean_absolute_difference_as_percent_of_the_mean_size": 0.9, "mean_absolute_difference_in_changes_between_members_as_percent_of_their_mean_size": 9.8}, "ωB97M(2) against ωB97M-V": {"on_each_member's_sign": {"agree": 3, "disagree": 0}, "on_each_pair's_order": {"agree": 2, "disagree": 0, "too_close_to_tell": 1}, "mean_difference": -1.3, "mean_absolute_difference_as_percent_of_the_mean_size": 0.5, "mean_absolute_difference_in_changes_between_members_as_percent_of_their_mean_size": 2.6}, "CCSD(T) against ωB97M-V": {"on_each_member's_sign": {"agree": 3, "disagree": 0}, "on_each_pair's_order": {"agree": 2, "disagree": 0, "too_close_to_tell": 1}, "mean_difference": 4.57, "mean_absolute_difference_as_percent_of_the_mean_size": 1.8, "mean_absolute_difference_in_changes_between_members_as_percent_of_their_mean_size": 4.2}}}]}